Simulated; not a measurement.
{"formula": "Mn3Ta2O8", "space_group": "I4_1/a", "property": "each d shell's own U and V, and the gap and moments with them", "method": {"name": "linear response for U and V, starting from the crystal as relaxed in r²SCAN+U (U = 1.7 eV on Mn)", "program": "dft", "settings": {"element": "Mn"}, "run_in": "PBEsol+U+V", "as_run": ["The DFT code calculated U and V by linear response in PBEsol, in the ground state's magnetic order and with no atom moved, and repeated that until they were self-consistent."], "by_quantity": ["band gap, spin moment of Mn: PBEsol with its own U and V"], "in_general": "U, the repulsion within a d shell, and V, that with the ligands' p shells, come from their occupations' response to shifted levels, self-consistently in PBEsol, on the ground state's structure and magnetic order. A U belongs to its functional and orbitals, here the 2+ ions'. Gaps missed measured ones by 0.7 eV on average. A 3d oxide's valence top can be falsely O p, as in LiCoO₂. The DFT code calculates the states, their responses and each U and V. Our own scripts take means, gaps and orbitals' shares from its outputs, and the middle of any V that it gives only as a range.", "caveats": ["U and V are calculated, but the orbitals on which they act were chosen here partly for giving gaps nearer to some measured ones, perhaps including this crystal's."]}, "notes": ["The DFT code calculated U and V by linear response in PBEsol, in the ground state's magnetic order and with no atom moved, and repeated that until they were self-consistent."], "values": {"mean_U_by_linear_response_in_eV": 6.41, "mean_V_to_the_ligands_by_linear_response_in_eV": 0.81, "band_gap_by_PBEsol+U+V_in_eV": 3.54, "largest_moment_of_an_atom_by_PBEsol+U+V_in_μB": 4.3, "d_share_of_the_valence-band_top_by_PBEsol+U+V_in_%": 29}, "structure": {"origin_choice": 2, "cell": {"a": 11.274, "c": 9.83}, "sites": [["Mn", "4a", 0, 0.25, 0.125], ["Mn", "4b", 0, 0.25, 0.625], ["Mn", "16f", 0.1156, 0.0443, 0.4065], ["Ta", "16f", 0.0762, 0.0549, 0.8705], ["O", "16f", 0.0374, 0.3968, 0.0194], ["O", "16f", 0.0504, 0.3785, 0.466], ["O", "16f", 0.062, 0.4472, 0.7534], ["O", "16f", 0.1777, 0.4609, 0.2454]], "relaxed_in": "r²SCAN+U (U = 1.7 eV on Mn)", "starting_structure": "a measured one from the Crystallography Open Database"}, "notes_on_the_results": {"notes": ["U: Mn1 7.00, Mn2 5.86, Mn3 6.40 and Ta 3.57 eV. V: Mn–O 1.15 eV at 2.00 Å and 0.40 eV at 2.59 Å, with 0.37 to 1.24 eV at lengths between; Ta–O 1.03 to 1.06 eV at 1.93 Å and 0.82 eV at 2.13 Å, with 0.88 to 1.02 eV at lengths between.", "Raising the d levels of one Mn atom drives electrons out of its shell at 0.0455 per eV with the potential held, and at 0.0356 once the other electrons have responded, on average over the Mn atoms. U is roughly the difference of those two rates' reciprocals.", "Occupations of the natural d orbitals, out of 1: Mn1, 5.18 electrons, majority 0.99 × 5 and minority 0.06 × 3, 0.03 × 2; Mn2, 5.16 electrons, majority 1.00 × 5 and minority 0.05 × 3, 0.02 × 2; Mn3, 5.16 electrons, majority 0.99 × 5 and minority 0.08, 0.03 × 4. The other atoms' are left out.", "Band gap: U and V give 3.54 eV, the same U alone gives 3.52 eV, and plain PBEsol gives 1.70 eV.", "Moments within atomic spheres, with U and V, with the same U alone and with neither, in turn: Mn1 4.00, 4.03 and 3.75; Mn2 4.30, 4.31 and 4.16; Mn3 4.07, 4.09 and 3.89 μB.", "Within 0.3 eV of the k-mesh's band edges, the valence band is 67% O p, 27% Mn d and 3% Ta d, and the conduction band 10% Ta d, 4% O p, 3% Mn d and 83% other orbitals. Here d is counted on the 2+ ions' orbitals, and the other orbitals are all the rest, such as s bands and the other cations' empty shells. So large a U sinks the filled d levels too far: the top came out mostly O p even in oxides whose real top is a 3d shell's, such as LiCoO₂, so this can't show whether the real top is d or p."]}, "run_times": {"this_calculation": ["PBEsol+U+V self-consistent Hubbard parameters by DFPT with ground states and bands (52 atoms, 2×2×2 k-mesh, 1×1×1 q-mesh, spin-polarised): 55 min on 60 vCPUs (Intel Xeon)."]}}